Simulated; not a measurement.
{"material": "amorphous Hf₂Sc₂O₇ on GaN", "family": "amorphous insulators on GaN and silicon carbide", "design": {"channel": "GaN", "host": "Hf", "guest": "Sc", "share": 0.5, "nitrogen": 0}, "what": "one periodic stack of amorphous Hf₂Sc₂O₇ and GaN(0001), with two interfaces", "formula": "Ga120Hf20Sc20H18N120O79", "method": "Quenched from the melt with the learned potential PET-MAD, and partly relaxed in r²SCAN with the channel's inner planes held. The barriers use this stack's line-up, HSE06 edges for the channel, and dielectric-dependent PBE0 edges for the vibrating glass. The channel is two mirrored halves, whose backs are capped with hydrogen and face each other across a gap.", "check_against_measurements": {"summary": "Barriers for holes were compared with 18 photoemission values from three groups, mostly of simple oxides on GaN. A change of insulator within one group's values was 0.63 eV off, against 1.03 eV for predicting no change, but among the metal oxides alone it was hardly better than predicting no change. Barriers for electrons failed the same check (1.6 eV off, no better than no change), and oxynitrides, the interface's own dipole and the other properties are unchecked.", "properties": {"barrier for holes": {"bar": "missed, with an error in a change of 0.63 eV, where 0.5 was allowed and predicting no change gives 1.03", "least_change_taken_as_resolved": "0.65 eV"}}, "failed": {"barrier for electrons": "an error in a change of 1.63 eV, against a bar of 0.50 and 1.60 for predicting no change"}}, "known_limit": "Against 12 measured cases on GaN and SiC, ten of this method's conduction edges were within about 0.8 eV, as often high as low. MgO's was about 3 eV too low, and that of an oxide of Al and Ti 1.5 eV too high. So a change in the barrier for electrons between insulators was no better than predicting none.", "caveats": ["By our own rule, a cell is partly crystallised if its cations' strongest Bragg peak is over half a perfect crystal's. Glassy ones have 0.15 to 0.4 of it, and some lie between.", "The hybrid's gaps of these glasses can miss those of real films by about 2 eV either way. Silica's is 9.9 eV against a measured 8.9 (Afanas'ev and Stesmans, 2000), and MgO's barriers on GaN are 2.3 eV for holes and 0.1 for electrons, against a measured 1.2 and 2.8 (Supardan and colleagues, 2019)."], "against_photoemission": "This very pair wasn't compared. In the check's HfO₂ on GaN, the barrier for holes is 0.31 eV above the median of 2 series of measurements (whose values span 1.3 eV). This design may miss by another amount.", "quench_ps": 13.8, "partly_crystallised": false, "strongest_bragg_peak_of_the_cations": 0.214, "barriers_ev": {"electrons": 1.713, "holes": 1.212}, "r2scan_gap_at_one_k_point_ev": 2.406, "largest_force_left_ev_angstrom": 0.075, "structure_from_learned_potential": {"lattice_angstrom": [[9.567, 5.524, 0.0], [-9.567, 5.524, 0.0], [0.0, 0.0, 44.378]], "sites_fractional": [["Ga", 0.9987, 0.5029, 0.6309], ["Ga", 0.1606, 0.8299, 0.6311], ["Ga", 0.9965, 0.9974, 0.6325], ["Ga", 0.1652, 0.3295, 0.6321], ["Ga", 0.3353, 0.6632, 0.6305], ["Ga", 0.33, 0.1598, 0.6336], ["Ga", 0.4942, 0.4927, 0.632], ["Ga", 0.664, 0.833, 0.6323], ["Ga", 0.4916, 0.9903, 0.6331], ["Ga", 0.6657, 0.3287, 0.6328], ["Ga", 0.8229, 0.6591, 0.6328], ["Ga", 0.8325, 0.1652, 0.6301], ["N", 0.1681, 0.6662, 0.6178], ["N", 0.3296, 0.9956, 0.6177], ["N", 0.165, 0.1619, 0.6181], ["N", 0.33, 0.4941, 0.6167], ["N", 0.4995, 0.8321, 0.6169], ["N", 0.4973, 0.3257, 0.6185], ["N", 0.6598, 0.664, 0.6184], ["N", 0.8315, 0.9978, 0.6173], ["N", 0.6604, 0.1591, 0.6188], ["N", 0.8286, 0.4965, 0.617], ["N", 0.9913, 0.8281, 0.6183], ["N", 1.0, 0.3345, 0.6179], ["Ga", 0.1671, 0.6668, 0.5735], ["Ga", 0.3333, 1.0, 0.5739], ["Ga", 0.1668, 0.166, 0.574], ["Ga", 0.3331, 0.499, 0.5733], ["Ga", 0.5005, 0.8338, 0.5734], ["Ga", 0.4995, 0.3319, 0.5742], ["Ga", 0.6658, 0.6665, 0.574], ["Ga", 0.8332, 0.9993, 0.5735], ["Ga", 0.6651, 0.1655, 0.5741], ["Ga", 0.8324, 0.4997, 0.5735], ["Ga", 0.9985, 0.8327, 0.574], ["Ga", 0.0008, 0.3339, 0.5736], ["N", 0.0, 0.5, 0.5593], ["N", 0.1667, 0.8333, 0.5593], ["N", 0.0, 0.0, 0.5593], ["N", 0.1667, 0.3333, 0.5593], ["N", 0.3333, 0.6667, 0.5593], ["N", 0.3333, 0.1667, 0.5593], ["N", 0.5, 0.5, 0.5593], ["N", 0.6667, 0.8333, 0.5593], ["N", 0.5, 0.0, 0.5593], ["N", 0.6667, 0.3333, 0.5593], ["N", 0.8333, 0.6667, 0.5593], ["N", 0.8333, 0.1667, 0.5593], ["Ga", 0.0, 0.5, 0.5152], ["Ga", 0.1667, 0.8333, 0.5152], ["Ga", 0.0, 0.0, 0.5152], ["Ga", 0.1667, 0.3333, 0.5152], ["Ga", 0.3333, 0.6667, 0.5152], ["Ga", 0.3333, 0.1667, 0.5152], ["Ga", 0.5, 0.5, 0.5152], ["Ga", 0.6667, 0.8333, 0.5152], ["Ga", 0.5, 0.0, 0.5152], ["Ga", 0.6667, 0.3333, 0.5152], ["Ga", 0.8333, 0.6667, 0.5152], ["Ga", 0.8333, 0.1667, 0.5152], ["N", 0.1667, 0.6667, 0.5008], ["N", 0.3333, 1.0, 0.5008], ["N", 0.1667, 0.1667, 0.5008], ["N", 0.3333, 0.5, 0.5008], ["N", 0.5, 0.8333, 0.5008], ["N", 0.5, 0.3333, 0.5008], ["N", 0.6667, 0.6667, 0.5008], ["N", 0.8333, 1.0, 0.5008], ["N", 0.6667, 0.1667, 0.5008], ["N", 0.8333, 0.5, 0.5008], ["N", 0.0, 0.8333, 0.5008], ["N", 1.0, 0.3333, 0.5008], ["Ga", 0.1667, 0.6667, 0.4567], ["Ga", 0.3333, 1.0, 0.4567], ["Ga", 0.1667, 0.1667, 0.4567], ["Ga", 0.3333, 0.5, 0.4567], ["Ga", 0.5, 0.8333, 0.4567], ["Ga", 0.5, 0.3333, 0.4567], ["Ga", 0.6667, 0.6667, 0.4567], ["Ga", 0.8333, 1.0, 0.4567], ["Ga", 0.6667, 0.1667, 0.4567], ["Ga", 0.8333, 0.5, 0.4567], ["Ga", 0.0, 0.8333, 0.4567], ["Ga", 1.0, 0.3333, 0.4567], ["N", 0.0, 0.5, 0.4422], ["N", 0.1667, 0.8333, 0.4422], ["N", 0.0, 0.0, 0.4422], ["N", 0.1667, 0.3333, 0.4422], ["N", 0.3333, 0.6667, 0.4422], ["N", 0.3333, 0.1667, 0.4422], ["N", 0.5, 0.5, 0.4422], ["N", 0.6667, 0.8333, 0.4422], ["N", 0.5, 0.0, 0.4422], ["N", 0.6667, 0.3333, 0.4422], ["N", 0.8333, 0.6667, 0.4422], ["N", 0.8333, 0.1667, 0.4422], ["Ga", 0.0, 0.5, 0.3981], ["Ga", 0.1667, 0.8333, 0.3981], ["Ga", 0.0, 0.0, 0.3981], ["Ga", 0.1667, 0.3333, 0.3981], ["Ga", 0.3333, 0.6667, 0.3981], ["Ga", 0.3333, 0.1667, 0.3981], ["Ga", 0.5, 0.5, 0.3981], ["Ga", 0.6667, 0.8333, 0.3981], ["Ga", 0.5, 0.0, 0.3981], ["Ga", 0.6667, 0.3333, 0.3981], ["Ga", 0.8333, 0.6667, 0.3981], ["Ga", 0.8333, 0.1667, 0.3981], ["N", 0.1667, 0.6667, 0.3837], ["N", 0.3333, 1.0, 0.3837], ["N", 0.1667, 0.1667, 0.3837], ["N", 0.3333, 0.5, 0.3837], ["N", 0.5, 0.8333, 0.3837], ["N", 0.5, 0.3333, 0.3837], ["N", 0.6667, 0.6667, 0.3837], ["N", 0.8333, 1.0, 0.3837], ["N", 0.6667, 0.1667, 0.3837], ["N", 0.8333, 0.5, 0.3837], ["N", 0.0, 0.8333, 0.3837], ["N", 1.0, 0.3333, 0.3837], ["H", 0.3333, 1.0, 0.3607], ["H", 0.1667, 0.1667, 0.3607], ["H", 0.3333, 0.5, 0.3607], ["H", 0.5, 0.8333, 0.3607], ["H", 0.6667, 0.6667, 0.3607], ["H", 0.6667, 0.1667, 0.3607], ["H", 0.8333, 0.5, 0.3607], ["H", 0.0, 0.8333, 0.3607], ["H", 1.0, 0.3333, 0.3607], ["Ga", 0.0023, 0.5038, 0.9989], ["Ga", 0.171, 0.8402, 0.0022], ["Ga", 0.0036, 0.0027, 0.0018], ["Ga", 0.1697, 0.3367, 0.0009], ["Ga", 0.3354, 0.6736, 0.9973], ["Ga", 0.3406, 0.175, 0.0011], ["Ga", 0.5041, 0.5069, 0.0004], ["Ga", 0.6691, 0.8343, 1.0], ["Ga", 0.5041, 0.0017, 0.0008], ["Ga", 0.6718, 0.3359, 0.0013], ["Ga", 0.8326, 0.6646, 0.9985], ["Ga", 0.8374, 0.1717, 0.0013], ["N", 0.1688, 0.6696, 0.0138], ["N", 0.34, 0.0069, 0.0151], ["N", 0.1699, 0.1701, 0.0153], ["N", 0.3359, 0.5075, 0.0137], ["N", 0.5023, 0.8335, 0.0141], ["N", 0.5069, 0.341, 0.0148], ["N", 0.6714, 0.6705, 0.0147], ["N", 0.8351, 0.002, 0.0146], ["N", 0.6694, 0.1681, 0.0153], ["N", 0.838, 0.5034, 0.0145], ["N", 0.998, 0.8322, 0.0144], ["N", 0.0036, 0.3394, 0.0146], ["Ga", 0.1672, 0.6663, 0.0581], ["Ga", 0.3347, 0.0013, 0.0589], ["Ga", 0.1672, 0.1672, 0.0589], ["Ga", 0.334, 0.5018, 0.058], ["Ga", 0.4999, 0.8326, 0.0582], ["Ga", 0.5012, 0.3346, 0.0586], ["Ga", 0.6677, 0.6672, 0.0584], ["Ga", 0.8332, 0.9999, 0.0586], ["Ga", 0.667, 0.1667, 0.0589], ["Ga", 0.8345, 0.5009, 0.0584], ["Ga", 0.9989, 0.8324, 0.0585], ["Ga", 0.0006, 0.3346, 0.0585], ["N", 0.0, 0.5, 0.0729], ["N", 0.1667, 0.8333, 0.0729], ["N", 0.0, 0.0, 0.0729], ["N", 0.1667, 0.3333, 0.0729], ["N", 0.3333, 0.6667, 0.0729], ["N", 0.3333, 0.1667, 0.0729], ["N", 0.5, 0.5, 0.0729], ["N", 0.6667, 0.8333, 0.0729], ["N", 0.5, 0.0, 0.0729], ["N", 0.6667, 0.3333, 0.0729], ["N", 0.8333, 0.6667, 0.0729], ["N", 0.8333, 0.1667, 0.0729], ["Ga", 0.0, 0.5, 0.117], ["Ga", 0.1667, 0.8333, 0.117], ["Ga", 0.0, 0.0, 0.117], ["Ga", 0.1667, 0.3333, 0.117], ["Ga", 0.3333, 0.6667, 0.117], ["Ga", 0.3333, 0.1667, 0.117], ["Ga", 0.5, 0.5, 0.117], ["Ga", 0.6667, 0.8333, 0.117], ["Ga", 0.5, 0.0, 0.117], ["Ga", 0.6667, 0.3333, 0.117], ["Ga", 0.8333, 0.6667, 0.117], ["Ga", 0.8333, 0.1667, 0.117], ["N", 0.1667, 0.6667, 0.1315], ["N", 0.3333, 1.0, 0.1315], ["N", 0.1667, 0.1667, 0.1315], ["N", 0.3333, 0.5, 0.1315], ["N", 0.5, 0.8333, 0.1315], ["N", 0.5, 0.3333, 0.1315], ["N", 0.6667, 0.6667, 0.1315], ["N", 0.8333, 1.0, 0.1315], ["N", 0.6667, 0.1667, 0.1315], ["N", 0.8333, 0.5, 0.1315], ["N", 0.0, 0.8333, 0.1315], ["N", 1.0, 0.3333, 0.1315], ["Ga", 0.1667, 0.6667, 0.1756], ["Ga", 0.3333, 1.0, 0.1756], ["Ga", 0.1667, 0.1667, 0.1756], ["Ga", 0.3333, 0.5, 0.1756], ["Ga", 0.5, 0.8333, 0.1756], ["Ga", 0.5, 0.3333, 0.1756], ["Ga", 0.6667, 0.6667, 0.1756], ["Ga", 0.8333, 1.0, 0.1756], ["Ga", 0.6667, 0.1667, 0.1756], ["Ga", 0.8333, 0.5, 0.1756], ["Ga", 0.0, 0.8333, 0.1756], ["Ga", 1.0, 0.3333, 0.1756], ["N", 0.0, 0.5, 0.19], ["N", 0.1667, 0.8333, 0.19], ["N", 0.0, 0.0, 0.19], ["N", 0.1667, 0.3333, 0.19], ["N", 0.3333, 0.6667, 0.19], ["N", 0.3333, 0.1667, 0.19], ["N", 0.5, 0.5, 0.19], ["N", 0.6667, 0.8333, 0.19], ["N", 0.5, 0.0, 0.19], ["N", 0.6667, 0.3333, 0.19], ["N", 0.8333, 0.6667, 0.19], ["N", 0.8333, 0.1667, 0.19], ["Ga", 0.0, 0.5, 0.2341], ["Ga", 0.1667, 0.8333, 0.2341], ["Ga", 0.0, 0.0, 0.2341], ["Ga", 0.1667, 0.3333, 0.2341], ["Ga", 0.3333, 0.6667, 0.2341], ["Ga", 0.3333, 0.1667, 0.2341], ["Ga", 0.5, 0.5, 0.2341], ["Ga", 0.6667, 0.8333, 0.2341], ["Ga", 0.5, 0.0, 0.2341], ["Ga", 0.6667, 0.3333, 0.2341], ["Ga", 0.8333, 0.6667, 0.2341], ["Ga", 0.8333, 0.1667, 0.2341], ["N", 0.1667, 0.6667, 0.2485], ["N", 0.3333, 1.0, 0.2485], ["N", 0.1667, 0.1667, 0.2485], ["N", 0.3333, 0.5, 0.2485], ["N", 0.5, 0.8333, 0.2485], ["N", 0.5, 0.3333, 0.2485], ["N", 0.6667, 0.6667, 0.2485], ["N", 0.8333, 1.0, 0.2485], ["N", 0.6667, 0.1667, 0.2485], ["N", 0.8333, 0.5, 0.2485], ["N", 0.0, 0.8333, 0.2485], ["N", 1.0, 0.3333, 0.2485], ["H", 0.3333, 1.0, 0.2715], ["H", 0.1667, 0.1667, 0.2715], ["H", 0.3333, 0.5, 0.2715], ["H", 0.5, 0.8333, 0.2715], ["H", 0.6667, 0.6667, 0.2715], ["H", 0.6667, 0.1667, 0.2715], ["H", 0.8333, 0.5, 0.2715], ["H", 0.0, 0.8333, 0.2715], ["H", 1.0, 0.3333, 0.2715], ["O", 0.9982, 0.0919, 0.7292], ["O", 0.6671, 0.8943, 0.7319], ["O", 0.8272, 0.8568, 0.9063], ["O", 0.3433, 0.6491, 0.7283], ["O", 0.9116, 0.4162, 0.7765], ["O", 0.063, 0.5673, 0.8234], ["O", 0.1316, 0.8848, 0.906], ["O", 0.8607, 0.1764, 0.96], ["O", 0.5044, 0.4846, 0.9031], ["Sc", 0.1421, 0.2354, 0.8738], ["Hf", 0.6346, 0.1678, 0.9298], ["O", 0.9888, 0.0203, 0.6743], ["Sc", 0.9503, 0.7717, 0.8809], ["O", 0.021, 0.3686, 0.861], ["O", 0.1201, 0.7757, 0.8551], ["Hf", 0.8542, 0.0133, 0.9363], ["O", 0.3827, 0.8962, 0.838], ["Hf", 0.1316, 0.5915, 0.8654], ["Sc", 0.4888, 0.8123, 0.6994], ["O", 0.986, 0.5211, 0.6723], ["O", 0.0455, 0.4315, 0.7228], ["O", 0.1045, 0.0539, 0.7886], ["Hf", 0.8183, 0.4804, 0.9265], ["Sc", 0.6301, 0.4619, 0.6987], ["Hf", 0.7022, 0.6661, 0.818], ["O", 0.5076, 0.526, 0.9591], ["O", 0.9805, 0.1738, 0.9071], ["O", 0.8302, 0.495, 0.723], ["O", 0.4613, 0.167, 0.8508], ["Sc", 0.3421, 0.3604, 0.934], ["O", 0.3089, 0.6181, 0.8457], ["Hf", 0.4446, 0.7591, 0.8136], ["O", 0.8936, 0.0629, 0.8559], ["O", 0.8471, 0.8042, 0.8465], ["Sc", 0.1742, 0.6156, 0.7497], ["O", 0.7835, 0.258, 0.8329], ["O", 0.3569, 0.3562, 0.8534], ["O", 0.2421, 0.1892, 0.9073], ["Hf", 0.0505, 0.9085, 0.7554], ["O", 0.01, 0.0087, 0.9596], ["O", 0.2414, 0.3355, 0.7308], ["O", 0.3072, 0.1207, 0.6757], ["Hf", 0.8616, 0.352, 0.6969], ["O", 0.533, 0.0043, 0.9598], ["O", 0.344, 0.198, 0.9602], ["Sc", 0.716, 0.8778, 0.8702], ["O", 0.6279, 0.3212, 0.9057], ["O", 0.6984, 0.3264, 0.9605], ["O", 0.3373, 0.0435, 0.7976], ["Hf", 0.4681, 0.8503, 0.9242], ["O", 0.4805, 0.4602, 0.6731], ["Hf", 0.8266, 0.1888, 0.8723], ["O", 0.5239, 0.654, 0.7866], ["O", 0.1788, 0.8653, 0.9615], ["Sc", 0.1711, 0.1668, 0.6988], ["O", 0.4598, 0.003, 0.7335], ["Sc", 0.3751, 0.4638, 0.7644], ["Sc", 0.9687, 0.6817, 0.6975], ["Hf", 0.2738, 0.1817, 0.819], ["O", 0.6848, 0.3312, 0.6749], ["O", 0.6179, 0.2063, 0.7808], ["O", 0.6415, 0.0185, 0.8564], ["O", 0.1382, 0.8259, 0.6725], ["Sc", 0.639, 0.0508, 0.7555], ["O", 0.1784, 0.3485, 0.9595], ["Sc", 0.1512, 0.7145, 0.9339], ["O", 0.7761, 0.6055, 0.9002], ["O", 0.0031, 0.5902, 0.901], ["O", 0.5374, 0.5654, 0.7285], ["O", 0.1418, 0.7832, 0.7286], ["Hf", 0.6574, 0.6578, 0.9284], ["O", 0.4447, 0.9426, 0.6746], ["Hf", 0.2966, 0.9553, 0.7011], ["O", 0.8782, 0.7901, 0.7287], ["Sc", 0.0392, 0.352, 0.9315], ["O", 0.1678, 0.4335, 0.778], ["O", 0.5767, 0.7187, 0.843], ["O", 0.693, 0.0238, 0.9114], ["O", 0.4464, 0.022, 0.9075], ["O", 0.6716, 0.8695, 0.6741], ["Hf", 0.695, 0.7332, 0.7507], ["O", 0.3758, 0.6576, 0.6706], ["Hf", 0.7389, 0.4164, 0.7644], ["O", 0.6852, 0.8342, 0.9575], ["Hf", 0.8325, 0.0239, 0.6988], ["O", 0.2882, 0.7563, 0.8983], ["O", 0.8461, 0.1808, 0.6723], ["Hf", 0.031, 0.2769, 0.7489], ["O", 0.8119, 0.1817, 0.7282], ["Sc", 0.9426, 0.0389, 0.8117], ["O", 0.2341, 0.0572, 0.732], ["O", 0.8115, 0.8515, 0.7866], ["Hf", 0.2957, 0.9621, 0.8729], ["Hf", 0.5652, 0.0959, 0.824], ["O", 0.5702, 0.3265, 0.7351], ["O", 0.7957, 0.6347, 0.6742], ["Sc", 0.5414, 0.3654, 0.8698], ["Sc", 0.1858, 0.0347, 0.9382], ["O", 0.8026, 0.6272, 0.9568], ["O", 0.6602, 0.4956, 0.8386], ["O", 0.721, 0.5796, 0.7769], ["O", 0.0368, 0.7727, 0.7839], ["Sc", 0.421, 0.1595, 0.7595], ["O", 0.2884, 0.7281, 0.7862], ["O", 0.8406, 0.3071, 0.9114], ["O", 0.117, 0.2332, 0.8264], ["O", 0.5425, 0.7369, 0.9028], ["O", 0.1854, 0.3275, 0.6734], ["Sc", 0.3398, 0.4938, 0.6968], ["Sc", 0.4037, 0.5489, 0.8742], ["O", 0.3327, 0.7158, 0.9558], ["O", 0.9129, 0.1746, 0.7862], ["O", 0.1837, 0.0456, 0.8538], ["O", 0.226, 0.4381, 0.9009], ["Sc", 0.1868, 0.8064, 0.8103], ["Hf", 0.9915, 0.3644, 0.8127], ["O", 0.3913, 0.3112, 0.7837], ["O", 0.5802, 0.9508, 0.7955], ["O", 0.0063, 0.5141, 0.9556]]}, "structure_after_r2scan": {"lattice_angstrom": [[9.567, 5.524, 0.0], [-9.567, 5.524, 0.0], [0.0, 0.0, 44.378]], "sites_fractional": [["Ga", 0.9987, 0.5019, 0.6309], ["Ga", 0.1592, 0.8306, 0.6312], ["Ga", 0.996, 0.9964, 0.6324], ["Ga", 0.1651, 0.3276, 0.6319], ["Ga", 0.3345, 0.6617, 0.6312], ["Ga", 0.3305, 0.1593, 0.634], ["Ga", 0.4949, 0.4916, 0.6318], ["Ga", 0.6636, 0.8323, 0.6323], ["Ga", 0.4906, 0.9883, 0.6331], ["Ga", 0.6665, 0.328, 0.6329], ["Ga", 0.824, 0.6585, 0.6326], ["Ga", 0.8321, 0.1642, 0.6301], ["N", 0.1683, 0.6667, 0.6181], ["N", 0.3294, 0.995, 0.6178], ["N", 0.1652, 0.1605, 0.618], ["N", 0.3302, 0.4934, 0.6169], ["N", 0.4984, 0.8299, 0.6171], ["N", 0.498, 0.3249, 0.6185], ["N", 0.6601, 0.6635, 0.6185], ["N", 0.831, 0.9972, 0.6173], ["N", 0.6599, 0.1577, 0.6188], ["N", 0.8291, 0.4956, 0.6168], ["N", 0.9903, 0.8276, 0.6177], ["N", 0.0001, 0.3334, 0.6178], ["Ga", 0.1673, 0.667, 0.5738], ["Ga", 0.3333, 0.0, 0.574], ["Ga", 0.167, 0.1658, 0.5741], ["Ga", 0.3331, 0.4991, 0.5735], ["Ga", 0.5002, 0.8335, 0.5736], ["Ga", 0.4996, 0.3317, 0.5743], ["Ga", 0.6659, 0.6665, 0.5742], ["Ga", 0.8332, 0.9992, 0.5736], ["Ga", 0.665, 0.1654, 0.5742], ["Ga", 0.8324, 0.4996, 0.5735], ["Ga", 0.9982, 0.8326, 0.5739], ["Ga", 0.0008, 0.3339, 0.5737], ["N", 0.0, 0.5, 0.5593], ["N", 0.1667, 0.8333, 0.5593], ["N", 0.0, 0.0, 0.5593], ["N", 0.1667, 0.3333, 0.5593], ["N", 0.3333, 0.6667, 0.5593], ["N", 0.3333, 0.1667, 0.5593], ["N", 0.5, 0.5, 0.5593], ["N", 0.6667, 0.8333, 0.5593], ["N", 0.5, 0.0, 0.5593], ["N", 0.6667, 0.3333, 0.5593], ["N", 0.8333, 0.6667, 0.5593], ["N", 0.8333, 0.1667, 0.5593], ["Ga", 0.0, 0.5, 0.5152], ["Ga", 0.1667, 0.8333, 0.5152], ["Ga", 0.0, 0.0, 0.5152], ["Ga", 0.1667, 0.3333, 0.5152], ["Ga", 0.3333, 0.6667, 0.5152], ["Ga", 0.3333, 0.1667, 0.5152], ["Ga", 0.5, 0.5, 0.5152], ["Ga", 0.6667, 0.8333, 0.5152], ["Ga", 0.5, 0.0, 0.5152], ["Ga", 0.6667, 0.3333, 0.5152], ["Ga", 0.8333, 0.6667, 0.5152], ["Ga", 0.8333, 0.1667, 0.5152], ["N", 0.1667, 0.6667, 0.5008], ["N", 0.3333, 1.0, 0.5008], ["N", 0.1667, 0.1667, 0.5008], ["N", 0.3333, 0.5, 0.5008], ["N", 0.5, 0.8333, 0.5008], ["N", 0.5, 0.3333, 0.5008], ["N", 0.6667, 0.6667, 0.5008], ["N", 0.8333, 1.0, 0.5008], ["N", 0.6667, 0.1667, 0.5008], ["N", 0.8333, 0.5, 0.5008], ["N", 0.0, 0.8333, 0.5008], ["N", 1.0, 0.3333, 0.5008], ["Ga", 0.1667, 0.6667, 0.4567], ["Ga", 0.3333, 1.0, 0.4567], ["Ga", 0.1667, 0.1667, 0.4567], ["Ga", 0.3333, 0.5, 0.4567], ["Ga", 0.5, 0.8333, 0.4567], ["Ga", 0.5, 0.3333, 0.4567], ["Ga", 0.6667, 0.6667, 0.4567], ["Ga", 0.8333, 1.0, 0.4567], ["Ga", 0.6667, 0.1667, 0.4567], ["Ga", 0.8333, 0.5, 0.4567], ["Ga", 0.0, 0.8333, 0.4567], ["Ga", 1.0, 0.3333, 0.4567], ["N", 0.0, 0.5, 0.4422], ["N", 0.1667, 0.8333, 0.4422], ["N", 0.0, 0.0, 0.4422], ["N", 0.1667, 0.3333, 0.4422], ["N", 0.3333, 0.6667, 0.4422], ["N", 0.3333, 0.1667, 0.4422], ["N", 0.5, 0.5, 0.4422], ["N", 0.6667, 0.8333, 0.4422], ["N", 0.5, 0.0, 0.4422], ["N", 0.6667, 0.3333, 0.4422], ["N", 0.8333, 0.6667, 0.4422], ["N", 0.8333, 0.1667, 0.4422], ["Ga", 0.0, 0.5, 0.3981], ["Ga", 0.1667, 0.8333, 0.3981], ["Ga", 0.0, 0.0, 0.3981], ["Ga", 0.1667, 0.3333, 0.3981], ["Ga", 0.3333, 0.6667, 0.3981], ["Ga", 0.3333, 0.1667, 0.3981], ["Ga", 0.5, 0.5, 0.3981], ["Ga", 0.6667, 0.8333, 0.3981], ["Ga", 0.5, 0.0, 0.3981], ["Ga", 0.6667, 0.3333, 0.3981], ["Ga", 0.8333, 0.6667, 0.3981], ["Ga", 0.8333, 0.1667, 0.3981], ["N", 0.1667, 0.6667, 0.3837], ["N", 0.3333, 1.0, 0.3837], ["N", 0.1667, 0.1667, 0.3837], ["N", 0.3333, 0.5, 0.3837], ["N", 0.5, 0.8333, 0.3837], ["N", 0.5, 0.3333, 0.3837], ["N", 0.6667, 0.6667, 0.3837], ["N", 0.8333, 1.0, 0.3837], ["N", 0.6667, 0.1667, 0.3837], ["N", 0.8333, 0.5, 0.3837], ["N", 0.0, 0.8333, 0.3837], ["N", 1.0, 0.3333, 0.3837], ["H", 0.3333, 1.0, 0.3607], ["H", 0.1667, 0.1667, 0.3607], ["H", 0.3333, 0.5, 0.3607], ["H", 0.5, 0.8333, 0.3607], ["H", 0.6667, 0.6667, 0.3607], ["H", 0.6667, 0.1667, 0.3607], ["H", 0.8333, 0.5, 0.3607], ["H", 0.0, 0.8333, 0.3607], ["H", 1.0, 0.3333, 0.3607], ["Ga", 0.0027, 0.505, 0.999], ["Ga", 0.171, 0.8416, 0.0021], ["Ga", 0.0039, 0.0039, 0.0015], ["Ga", 0.1699, 0.3377, 0.0007], ["Ga", 0.3355, 0.6749, 0.9972], ["Ga", 0.341, 0.1763, 0.0012], ["Ga", 0.5045, 0.5083, 0.0003], ["Ga", 0.6697, 0.8357, 0.9997], ["Ga", 0.5051, 0.0029, 0.0007], ["Ga", 0.6723, 0.337, 0.0012], ["Ga", 0.8323, 0.6653, 0.9984], ["Ga", 0.8373, 0.1726, 0.001], ["N", 0.1695, 0.6712, 0.0138], ["N", 0.3407, 0.008, 0.015], ["N", 0.1701, 0.171, 0.0152], ["N", 0.3362, 0.5083, 0.0137], ["N", 0.5028, 0.8345, 0.014], ["N", 0.5077, 0.3426, 0.0147], ["N", 0.6718, 0.672, 0.0146], ["N", 0.8356, 0.0032, 0.0144], ["N", 0.67, 0.1694, 0.0154], ["N", 0.8383, 0.5046, 0.0145], ["N", 0.998, 0.8334, 0.0143], ["N", 0.0039, 0.3401, 0.0145], ["Ga", 0.1672, 0.6665, 0.058], ["Ga", 0.3349, 0.0014, 0.0588], ["Ga", 0.1671, 0.1674, 0.0588], ["Ga", 0.3339, 0.5019, 0.0579], ["Ga", 0.5, 0.8327, 0.0581], ["Ga", 0.5013, 0.3349, 0.0586], ["Ga", 0.6678, 0.6675, 0.0583], ["Ga", 0.8332, 0.0001, 0.0584], ["Ga", 0.667, 0.1668, 0.0588], ["Ga", 0.8345, 0.5012, 0.0583], ["Ga", 0.9987, 0.8325, 0.0584], ["Ga", 0.0006, 0.3347, 0.0584], ["N", 0.0, 0.5, 0.0729], ["N", 0.1667, 0.8333, 0.0729], ["N", 0.0, 0.0, 0.0729], ["N", 0.1667, 0.3333, 0.0729], ["N", 0.3333, 0.6667, 0.0729], ["N", 0.3333, 0.1667, 0.0729], ["N", 0.5, 0.5, 0.0729], ["N", 0.6667, 0.8333, 0.0729], ["N", 0.5, 0.0, 0.0729], ["N", 0.6667, 0.3333, 0.0729], ["N", 0.8333, 0.6667, 0.0729], ["N", 0.8333, 0.1667, 0.0729], ["Ga", 0.0, 0.5, 0.117], ["Ga", 0.1667, 0.8333, 0.117], ["Ga", 0.0, 0.0, 0.117], ["Ga", 0.1667, 0.3333, 0.117], ["Ga", 0.3333, 0.6667, 0.117], ["Ga", 0.3333, 0.1667, 0.117], ["Ga", 0.5, 0.5, 0.117], ["Ga", 0.6667, 0.8333, 0.117], ["Ga", 0.5, 0.0, 0.117], ["Ga", 0.6667, 0.3333, 0.117], ["Ga", 0.8333, 0.6667, 0.117], ["Ga", 0.8333, 0.1667, 0.117], ["N", 0.1667, 0.6667, 0.1315], ["N", 0.3333, 1.0, 0.1315], ["N", 0.1667, 0.1667, 0.1315], ["N", 0.3333, 0.5, 0.1315], ["N", 0.5, 0.8333, 0.1315], ["N", 0.5, 0.3333, 0.1315], ["N", 0.6667, 0.6667, 0.1315], ["N", 0.8333, 1.0, 0.1315], ["N", 0.6667, 0.1667, 0.1315], ["N", 0.8333, 0.5, 0.1315], ["N", 0.0, 0.8333, 0.1315], ["N", 1.0, 0.3333, 0.1315], ["Ga", 0.1667, 0.6667, 0.1756], ["Ga", 0.3333, 1.0, 0.1756], ["Ga", 0.1667, 0.1667, 0.1756], ["Ga", 0.3333, 0.5, 0.1756], ["Ga", 0.5, 0.8333, 0.1756], ["Ga", 0.5, 0.3333, 0.1756], ["Ga", 0.6667, 0.6667, 0.1756], ["Ga", 0.8333, 1.0, 0.1756], ["Ga", 0.6667, 0.1667, 0.1756], ["Ga", 0.8333, 0.5, 0.1756], ["Ga", 0.0, 0.8333, 0.1756], ["Ga", 1.0, 0.3333, 0.1756], ["N", 0.0, 0.5, 0.19], ["N", 0.1667, 0.8333, 0.19], ["N", 0.0, 0.0, 0.19], ["N", 0.1667, 0.3333, 0.19], ["N", 0.3333, 0.6667, 0.19], ["N", 0.3333, 0.1667, 0.19], ["N", 0.5, 0.5, 0.19], ["N", 0.6667, 0.8333, 0.19], ["N", 0.5, 0.0, 0.19], ["N", 0.6667, 0.3333, 0.19], ["N", 0.8333, 0.6667, 0.19], ["N", 0.8333, 0.1667, 0.19], ["Ga", 0.0, 0.5, 0.2341], ["Ga", 0.1667, 0.8333, 0.2341], ["Ga", 0.0, 0.0, 0.2341], ["Ga", 0.1667, 0.3333, 0.2341], ["Ga", 0.3333, 0.6667, 0.2341], ["Ga", 0.3333, 0.1667, 0.2341], ["Ga", 0.5, 0.5, 0.2341], ["Ga", 0.6667, 0.8333, 0.2341], ["Ga", 0.5, 0.0, 0.2341], ["Ga", 0.6667, 0.3333, 0.2341], ["Ga", 0.8333, 0.6667, 0.2341], ["Ga", 0.8333, 0.1667, 0.2341], ["N", 0.1667, 0.6667, 0.2485], ["N", 0.3333, 1.0, 0.2485], ["N", 0.1667, 0.1667, 0.2485], ["N", 0.3333, 0.5, 0.2485], ["N", 0.5, 0.8333, 0.2485], ["N", 0.5, 0.3333, 0.2485], ["N", 0.6667, 0.6667, 0.2485], ["N", 0.8333, 1.0, 0.2485], ["N", 0.6667, 0.1667, 0.2485], ["N", 0.8333, 0.5, 0.2485], ["N", 0.0, 0.8333, 0.2485], ["N", 1.0, 0.3333, 0.2485], ["H", 0.3333, 1.0, 0.2715], ["H", 0.1667, 0.1667, 0.2715], ["H", 0.3333, 0.5, 0.2715], ["H", 0.5, 0.8333, 0.2715], ["H", 0.6667, 0.6667, 0.2715], ["H", 0.6667, 0.1667, 0.2715], ["H", 0.8333, 0.5, 0.2715], ["H", 0.0, 0.8333, 0.2715], ["H", 1.0, 0.3333, 0.2715], ["O", 0.9965, 0.0847, 0.7299], ["O", 0.666, 0.8902, 0.7317], ["O", 0.8264, 0.8602, 0.9055], ["O", 0.3545, 0.6288, 0.7304], ["O", 0.9147, 0.4099, 0.7756], ["O", 0.0623, 0.5674, 0.8227], ["O", 0.1303, 0.8868, 0.9056], ["O", 0.8548, 0.1761, 0.9597], ["O", 0.5051, 0.4883, 0.9033], ["Sc", 0.1401, 0.2358, 0.8744], ["Hf", 0.6342, 0.1698, 0.9299], ["O", 0.9858, 0.0195, 0.674], ["Sc", 0.9492, 0.7794, 0.8804], ["O", 0.0158, 0.37, 0.8608], ["O", 0.114, 0.7735, 0.8547], ["Hf", 0.8536, 0.0164, 0.9359], ["O", 0.3757, 0.8953, 0.8364], ["Hf", 0.1281, 0.5904, 0.8657], ["Sc", 0.4855, 0.8051, 0.6999], ["O", 0.9884, 0.5173, 0.6721], ["O", 0.0501, 0.4251, 0.7222], ["O", 0.1166, 0.0583, 0.7914], ["Hf", 0.8179, 0.4827, 0.9264], ["Sc", 0.6359, 0.4624, 0.6984], ["Hf", 0.7027, 0.6665, 0.8176], ["O", 0.5073, 0.5294, 0.9591], ["O", 0.9808, 0.1772, 0.9076], ["O", 0.8354, 0.4934, 0.7229], ["O", 0.4613, 0.1711, 0.8519], ["Sc", 0.3418, 0.3625, 0.9345], ["O", 0.3079, 0.6226, 0.8463], ["Hf", 0.4475, 0.7643, 0.8142], ["O", 0.8921, 0.0678, 0.857], ["O", 0.8511, 0.8141, 0.8445], ["Sc", 0.181, 0.6112, 0.7482], ["O", 0.7803, 0.2573, 0.8321], ["O", 0.3608, 0.3615, 0.8537], ["O", 0.243, 0.193, 0.9076], ["Hf", 0.0332, 0.9201, 0.758], ["O", 0.0095, 0.012, 0.9592], ["O", 0.2435, 0.3273, 0.7305], ["O", 0.3095, 0.1214, 0.6758], ["Hf", 0.8655, 0.3501, 0.6971], ["O", 0.5332, 0.0056, 0.9597], ["O", 0.3431, 0.2003, 0.9604], ["Sc", 0.7096, 0.8813, 0.8702], ["O", 0.6291, 0.3246, 0.9059], ["O", 0.6978, 0.3287, 0.9605], ["O", 0.3646, 0.0685, 0.7989], ["Hf", 0.4666, 0.8528, 0.924], ["O", 0.4845, 0.4594, 0.6727], ["Hf", 0.8209, 0.1912, 0.8719], ["O", 0.5371, 0.6618, 0.7864], ["O", 0.1758, 0.867, 0.9616], ["Sc", 0.1693, 0.1588, 0.6987], ["O", 0.4621, 0.0047, 0.7332], ["Sc", 0.3753, 0.4703, 0.7635], ["Sc", 0.9753, 0.6813, 0.6976], ["Hf", 0.2872, 0.1923, 0.8203], ["O", 0.689, 0.33, 0.6746], ["O", 0.6231, 0.2083, 0.7797], ["O", 0.6356, 0.0155, 0.8556], ["O", 0.1292, 0.836, 0.6718], ["Sc", 0.6392, 0.0506, 0.7552], ["O", 0.1769, 0.3509, 0.9594], ["Sc", 0.1507, 0.7168, 0.9339], ["O", 0.7784, 0.6098, 0.8999], ["O", 0.0042, 0.5884, 0.9016], ["O", 0.5504, 0.563, 0.7279], ["O", 0.1748, 0.7549, 0.7208], ["Hf", 0.6576, 0.6607, 0.9283], ["O", 0.4417, 0.9358, 0.6741], ["Hf", 0.296, 0.9481, 0.7012], ["O", 0.8793, 0.7859, 0.7273], ["Sc", 0.0385, 0.3557, 0.9312], ["O", 0.1701, 0.4279, 0.778], ["O", 0.5763, 0.7184, 0.8431], ["O", 0.6915, 0.0254, 0.9107], ["O", 0.4448, 0.0237, 0.9074], ["O", 0.6685, 0.8681, 0.674], ["Hf", 0.6979, 0.7306, 0.7498], ["O", 0.3707, 0.6514, 0.6714], ["Hf", 0.7438, 0.4172, 0.7641], ["O", 0.6851, 0.8366, 0.9572], ["Hf", 0.8307, 0.0207, 0.6988], ["O", 0.2861, 0.7581, 0.8981], ["O", 0.8461, 0.1785, 0.6721], ["Hf", 0.0328, 0.2726, 0.7494], ["O", 0.8152, 0.1779, 0.7282], ["Sc", 0.9523, 0.04, 0.8147], ["O", 0.2225, 0.0403, 0.7322], ["O", 0.8393, 0.8627, 0.7835], ["Hf", 0.294, 0.9619, 0.8723], ["Hf", 0.5598, 0.0992, 0.8224], ["O", 0.5757, 0.3266, 0.7349], ["O", 0.8015, 0.6317, 0.6737], ["Sc", 0.5434, 0.3701, 0.8707], ["Sc", 0.1857, 0.0367, 0.938], ["O", 0.8015, 0.6292, 0.9567], ["O", 0.6627, 0.5006, 0.8389], ["O", 0.7315, 0.5835, 0.7773], ["O", 0.0651, 0.7796, 0.7756], ["Sc", 0.4209, 0.1635, 0.7589], ["O", 0.2924, 0.7201, 0.7861], ["O", 0.8393, 0.3091, 0.9114], ["O", 0.12, 0.2376, 0.8277], ["O", 0.5414, 0.7396, 0.9026], ["O", 0.185, 0.3211, 0.673], ["Sc", 0.3398, 0.4844, 0.6965], ["Sc", 0.4025, 0.5516, 0.8744], ["O", 0.3311, 0.7174, 0.9556], ["O", 0.9188, 0.1714, 0.7872], ["O", 0.1832, 0.049, 0.8542], ["O", 0.223, 0.4398, 0.9005], ["Sc", 0.1748, 0.7827, 0.8096], ["Hf", 0.9918, 0.3606, 0.8126], ["O", 0.3916, 0.3171, 0.7834], ["O", 0.5801, 0.9532, 0.7952], ["O", 0.0069, 0.5165, 0.9561]]}, "definitions": "The barrier for holes is the channel's valence edge less the insulator's, and that for electrons is the insulator's conduction edge less the channel's. By our own rule, the glass's valence edge passes over one filled level for every 20 anions, which in oxides usually puts it 0.2 to 0.7 eV under the highest, and with nitrogen can put it further. Its conduction edge passes over up to as many empty levels that are spread over fewer than ten atoms.", "run_times": ["r²SCAN and HSE06 on the channel's crystal (4 atoms): 11 s on 16 vCPUs (Intel Xeon).", "melt, quench and vibrations of the glass with PET-MAD, 6 runs (99 atoms): 1,914 to 2,050 s each on 4 vCPUs (AMD EPYC).", "r²SCAN relaxation of the glass in the DFT code, 6 runs (99 atoms): 105 to 473 s each on 16 vCPUs (AMD EPYC, Intel Xeon).", "levels of the glass in the DFT code, once with HSE06 and twice with dielectric-dependent PBE0, 6 runs (99 atoms): 345 to 867 s each on 16 vCPUs (AMD EPYC, Intel Xeon).", "melt and quench of the insulator on the channel with PET-MAD, 10 runs (287 atoms): 755 to 1,766 s each on 16 vCPUs (AMD EPYC, Intel Xeon).", "r²SCAN relaxation of the stack in the DFT code, 10 runs (377 atoms): 460 to 949 s each on 16 vCPUs (AMD EPYC, Intel Xeon)."]}